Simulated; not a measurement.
{"formula": "Ba2Mg3F10", "space_group": "C2/m", "property": "band gap under pressure", "method": {"name": "r²SCAN, from cells of slightly less and more volume with the shape and atoms relaxed, at 0 K", "program": "dft", "known_error": "In our tests of r²SCAN on nine mostly stiff crystals without moments, the gap's dE/d ln V was on average 1.0 eV from the measured one and its dE/dP 7 meV per GPa, though a soft crystal's error per GPa can be many times that."}, "notes": ["The remaining notes are on the crystal's structure and ground state.", "The gap of a halide in r²SCAN is typically 25 to 35% too narrow, by our tests."], "values": {"gap_slope_with_pressure_meV_per_GPa": 94.8, "gap_slope_with_log_volume_eV": -7.25, "least_direct_gap_slope_with_log_volume_eV": -7.53, "hydrostatic_bulk_modulus_GPa": 76.5}, "structure": {"cell": {"a": 18.487, "b": 5.931, "c": 7.783, "beta": 112}, "sites": [["Ba", "4i", 0.1143, 0, 0.7203], ["Ba", "4i", 0.2172, 0, 0.3154], ["Mg", "4g", 0, 0.2465, 0], ["Mg", "4i", 0.3227, 0, 0.984], ["Mg", "4i", 0.4262, 0, 0.5456], ["F", "4e", 0.25, 0.25, 0], ["F", "4h", 0, 0.2805, 0.5], ["F", "4i", 0.0168, 0, 0.1801], ["F", "4i", 0.2634, 0, 0.7195], ["F", "4i", 0.3664, 0, 0.2566], ["F", "4i", 0.4781, 0, 0.8179], ["F", "8j", 0.1107, 0.2473, 0.0263], ["F", "8j", 0.148, 0.262, 0.4736]], "relaxed_in": "r²SCAN", "starting_structure": "a calculated one from the Materials Project"}, "ground_state": {"method": "r²SCAN", "program": "dft", "energy_above_hull_meV_per_atom": 0, "band_gap_eV": 8.2, "magnetic_order": "none"}, "notes_on_the_results": {"notes": ["With 2% less and more volume (steps of 0.02 in ln V), and the shape and atoms relaxed, the pressure changes by +1.60 and −1.46 GPa, which is a bulk modulus of 76.5 GPa. Each 1% of volume changes a by 0.24%, b by 0.29% and c by 0.47%, and the angles too.", "The r²SCAN gap changes by +146 meV when squeezed and by −144 meV when stretched, so dE/d ln V is −7.25 eV and dE/dP is 94.8 meV per GPa.", "The least direct gap changes by +146 meV when squeezed and by −155 meV when stretched, so its dE/d ln V is −7.53 eV and its dE/dP is 98.5 meV per GPa."]}, "run_times": {"this_property": ["r²SCAN relaxation in a fixed cell, 9 runs (30 atoms, 120 k-points): from 21 s (3 steps) to 41 s (4 steps) on 16 vCPUs (AMD EPYC), summing to 4.6 min.", "r²SCAN single point with band energies, 3 runs (30 atoms, 24 k-points): from 8 s (bands at 31 k-points) to 14 s (bands at 32 k-points) on 16 vCPUs (AMD EPYC), summing to 35 s.", "Together these used 83 vCPU-minutes."]}}